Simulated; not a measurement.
{"title": "The residual resistivity of RhAl (CsCl type) with Ru on sites of Rh, 6.1 for each 100 of all its sites, which is 12% of its Rh sites", "composition, at.%": {"Rh": 43.9, "Al": 50.0, "Ru": 6.1}, "the perfect crystal": "RhAl (CsCl type), Pm-3m (221)", "series": ["The residual resistivity of RhAl (CsCl type) with Ru on sites of Rh", "The residual resistivity of RhAl (CsCl type) with defects, about 6 for each 100 of all the crystal's sites", "The residual resistivity of aluminides with Ru on sites of the other element, about 6 for each 100 of all the crystal's sites"], "method": "The Kubo–Greenwood formula, summed by our own script on the levels and velocities of plane-wave PAW DFT in VASP 6.6.1, in r²SCAN, PBEsol and LDA, all on structures that PBEsol relaxed at 400 eV on 2×2×2 k-points. Each method has one self-consistent run on each cell, on 8 other inequivalent k-points, at 400 eV, with a Gaussian smearing of 0.1 eV and the PBE PAW datasets Al, Ru and Rh. The runs have no spin, and no moments were tried. A periodic cell conducts perfectly by itself, so each one's conductivity, as a mean over directions, was summed with an added scattering rate η of 0.1 to 0.5 eV (a Lorentzian's half width), and fitted to 1/(ρ + aη) + cη. The result is the cells' mean ρ, and the extrapolation is our own. The atoms are at rest, so it leaves out phonons, as well as grain boundaries, surfaces, spin–orbit coupling and localisation beyond the cell.", "structures found by": "Three supercells of different shapes each had 106 Rh and 106 Al sites. In each, 13 random Rh atoms were replaced by Ru. Each cell was shaken and relaxed on the learned potential PET-MAD, and PBEsol then relaxed its atoms and its cell. The disorder is frozen in, and wasn't annealed. We didn't calculate whether the crystal would hold so much, or would hold it in this form, so a real film may instead have other defects, clusters or a second phase.", "our tests": "We compared about 680 of our results with about 3 defects for each 100 sites, in PBEsol, with the dilute limit by another method and program, which they needn't match exactly. In hosts with ample carriers, about 530 defects with no spin gave a median of 0.99 times that limit, with four fifths between 0.78 and 1.22 times, and all between 0.3 and 2.5. Another 70 weak scatterers, whose limit is under 5 µΩ·cm, gave 0.8 to 2.3 times, and 34 that were run with spin 0.2 to 1.9. In semimetals and other hosts with few carriers, 46 gave 0.1 to 3.3 times. That leaves out the cases that we call unresolved and ten whose guests lay in another place, and no larger amount was compared. The functionals share these errors, so their spread is no bound on them.", "lab check": "This method narrowly passed its lab check on crystals. r²SCAN (or PBEsol, for three with moments) was off by a factor of 1.32 on average, where our limit for passing is 1.35, against the measured residual resistivities of 21 crystals with 2 to 26% of vacancies or solutes. It gave 0.6 to 1.3 times the measured value, but 3.5 times for one nitride whose perfect crystal is unstable. It put in the right order all ten pairs that differ only in amount, and whose measured values differ by over 20%. None had interstitials or exchanged atoms, and none was of NiAl, TiN, Ru, Mo, Rh or Ir.", "doubts": ["Some of these results are doubtful; see the notes after them."], "results": {"r²SCAN": {"the same from each cell alone, µΩ·cm": [6.5, 11.5], "the same from η of 0.2 to 0.6 eV, µΩ·cm": 14.5, "the same for the perfect crystal, which should give zero, µΩ·cm": 0.7, "states at the Fermi level, per eV and atom": 0.14, "the perfect crystal's states there": 0.23}, "PBEsol": {"the same from each cell alone, µΩ·cm": [8.2, 5.6, 14.0], "the same from η of 0.2 to 0.6 eV, µΩ·cm": 15.2, "the same for the perfect crystal, which should give zero, µΩ·cm": 0.7, "states at the Fermi level, per eV and atom": 0.14, "the perfect crystal's states there": 0.25}, "LDA": {"the same from each cell alone, µΩ·cm": [7.7, 5.4, 14.3], "the same from η of 0.2 to 0.6 eV, µΩ·cm": 15.0, "the same for the perfect crystal, which should give zero, µΩ·cm": 0.7, "states at the Fermi level, per eV and atom": 0.14, "the perfect crystal's states there": 0.25}}, "the methods' range, as % of their mean": 1, "the resistivity over the number of defects for each 100 of all the sites, µΩ·cm": {"r²SCAN": 1.5, "PBEsol": 1.5, "LDA": 1.5}, "the relaxed cells, in PBEsol": {"density, g/cm³": 8.2, "the perfect crystal's density, g/cm³": 8.22, "swelling over the perfect crystal with as many sites, % by volume (unsure by 0.5 points or more)": 0.1, "the largest principal strain of any cell against the perfect crystal, at equal volumes, % (unsure by up to 2 points)": 0.1, "rms move of the atoms from their sites, Å": 0.02, "shortest and typical distance from an atom of the first element to the nearest of the second, Å": {"Ru–Ru": [3.0, 3.4], "Ru–Rh": [2.97, 2.98], "Ru–Al": [2.52, 2.54], "Rh–Rh": [2.94, 2.96], "Rh–Al": [2.54, 2.56], "Al–Al": [2.87, 2.95]}}, "the first cell": {"vectors, Å": [[-0.002, -11.89, 5.942], [2.968, -5.947, -11.888], [14.852, 2.976, 2.974]], "atoms, Å": [["Al", 4.46, -10.41, -7.44], ["Al", 4.47, -16.33, -4.47], ["Al", 4.46, -13.39, -4.47], ["Al", 4.47, -13.39, -1.47], ["Al", 4.46, -10.41, -4.46], ["Al", 4.45, -10.4, -1.47], ["Al", 4.45, -10.38, 1.48], ["Al", 4.45, -10.38, 4.45], ["Al", 4.47, -7.42, -7.42], ["Al", 4.47, -7.42, -4.47], ["Al", 4.43, -7.43, -1.46], ["Al", 4.44, -7.45, 1.47], ["Al", 4.45, -7.46, 4.45], ["Al", 4.48, -4.46, -7.4], ["Al", 4.48, -4.46, -4.47], ["Al", 4.44, -4.47, -1.47], ["Al", 4.44, -4.47, 1.47], ["Al", 7.42, -10.41, -7.43], ["Al", 4.46, -13.39, 1.48], ["Al", 4.45, -1.48, -1.49], ["Al", 4.45, -1.48, 1.48], ["Al", 7.41, -16.34, -4.47], ["Al", 7.42, -13.38, -4.46], ["Al", 7.42, -13.38, -1.48], ["Al", 7.43, -10.42, -4.45], ["Al", 7.43, -10.42, -1.5], ["Al", 7.43, -10.4, 1.51], ["Al", 7.42, -10.4, 4.43], ["Al", 7.41, -7.42, -7.42], ["Al", 7.41, -7.42, -4.46], ["Al", 7.43, -7.43, -1.49], ["Al", 7.41, -7.44, 1.49], ["Al", 7.41, -7.44, 4.44], ["Al", 10.37, -13.37, -4.45], ["Al", 7.4, -4.45, -7.4], ["Al", 7.41, -4.44, -4.46], ["Al", 7.44, -4.45, -1.49], ["Al", 7.42, -4.45, 1.49], ["Al", 10.38, -10.41, -7.43], ["Al", 7.43, -13.39, 1.51], ["Al", 7.45, -1.48, -1.51], ["Al", 7.42, -1.48, 1.49], ["Al", 10.39, -7.43, -7.43], ["Al", 10.39, -16.35, -4.46], ["Al", 10.38, -13.36, -1.49], ["Al", 10.37, -10.42, -4.45], ["Al", 10.38, -10.42, -1.5], ["Al", 10.38, -10.42, 1.5], ["Al", 10.38, -10.41, 4.45], ["Al", 10.39, -7.43, -4.46], ["Al", 10.39, -7.43, -1.49], ["Al", 10.4, -7.43, 1.48], ["Al", 10.39, -7.43, 4.46], ["Al", 13.37, -13.39, -4.45], ["Al", 10.39, -4.45, -7.42], ["Al", 10.38, -4.44, -4.44], ["Al", 10.38, -4.44, -1.49], ["Al", 10.39, -4.45, 1.49], ["Al", 10.39, -4.46, 4.46], ["Al", 10.37, -1.48, -4.43], ["Al", 10.37, -1.48, -1.51], ["Al", 10.4, -1.48, 1.49], ["Al", 13.36, -7.43, -7.43], ["Al", 10.41, 1.5, 1.5], ["Al", 13.38, -13.39, -1.5], ["Al", 13.36, -10.41, -4.46], ["Al", 13.37, -10.41, -1.49], ["Al", 13.38, -10.39, 1.49], ["Al", 13.38, -10.39, 4.45], ["Al", 13.37, -7.43, -4.46], ["Al", 13.37, -7.43, -1.49], ["Al", 13.38, -7.44, 1.49], ["Al", 13.39, -7.43, 4.45], ["Al", 13.37, -7.43, 7.42], ["Al", 13.38, -4.44, -7.44], ["Al", 13.37, -4.46, -4.46], ["Al", 13.37, -4.46, -1.48], ["Al", 13.36, -4.46, 1.48], ["Al", 13.38, -4.47, 4.46], ["Al", 16.35, -10.41, -4.47], ["Al", 13.37, -1.49, -4.46], ["Al", 13.37, -1.49, -1.48], ["Al", 13.38, -1.47, 1.5], ["Al", 13.38, -1.47, 4.45], ["Al", 13.37, 1.49, 1.5], ["Al", 16.34, -4.45, -7.45], ["Al", 16.33, -13.38, -1.5], ["Al", 16.34, -10.4, -1.49], ["Al", 16.33, -10.39, 1.5], ["Al", 1.47, -13.37, 1.47], ["Al", 16.34, -7.43, -4.47], ["Al", 16.34, -7.43, -1.49], ["Al", 1.49, -10.41, -1.47], ["Al", 1.47, -10.39, 1.47], ["Al", 1.49, -10.38, 4.45], ["Al", 16.35, -4.46, -4.46], ["Al", 16.34, -4.46, -1.49], ["Al", 1.51, -7.43, -1.47], ["Al", 1.49, -7.45, 1.47], ["Al", 4.45, -13.4, -7.44], ["Al", 16.34, -1.49, -4.46], ["Al", 1.48, -4.46, -4.45], ["Al", 1.49, -4.46, -1.46], ["Al", 1.49, -4.46, 1.46], ["Al", 1.48, -1.49, -1.48], ["Al", 4.45, -7.43, -10.42], ["Ru", 2.97, -8.94, -0.02], ["Ru", 2.97, -5.93, 0.0], ["Ru", 5.94, -14.86, -5.94], ["Ru", 5.94, -8.91, 2.97], ["Ru", 5.94, -5.96, -5.94], ["Ru", 5.94, -2.95, -5.93], ["Ru", 8.9, -11.9, -2.98], ["Ru", 8.91, -11.87, 2.98], ["Ru", 8.91, -2.99, -2.96], ["Ru", 14.85, -14.86, -2.98], ["Ru", 14.85, -8.92, 2.96], ["Ru", 14.84, -5.94, 5.94], ["Ru", 14.85, 0.0, 2.97], ["Rh", 2.97, -11.88, -8.92], ["Rh", 2.98, -17.82, -5.95], ["Rh", 2.95, -14.86, -5.93], ["Rh", 2.96, -14.87, -2.96], ["Rh", 2.96, -11.89, -5.95], ["Rh", 2.97, -11.9, -2.98], ["Rh", 2.98, -11.91, 0.0], ["Rh", 2.97, -11.91, 2.97], ["Rh", 2.98, -8.91, -8.91], ["Rh", 2.97, -8.92, -5.95], ["Rh", 2.97, -8.92, -3.0], ["Rh", 2.96, -8.92, 2.96], ["Rh", 2.98, -5.94, -8.91], ["Rh", 2.95, -5.95, -5.95], ["Rh", 2.97, -5.94, -2.99], ["Rh", 2.96, -5.93, 2.98], ["Rh", 2.95, -2.98, -5.94], ["Rh", 2.96, -2.98, -2.98], ["Rh", 2.99, -2.95, 0.0], ["Rh", 2.98, 0.0, -0.01], ["Rh", 5.93, -14.86, -2.97], ["Rh", 5.93, -11.89, -5.95], ["Rh", 5.92, -11.89, -2.97], ["Rh", 5.94, -11.87, 0.01], ["Rh", 5.91, -11.89, 2.98], ["Rh", 5.94, -8.91, -8.92], ["Rh", 5.94, -8.94, -5.94], ["Rh", 5.93, -8.92, -2.97], ["Rh", 5.97, -8.92, -0.02], ["Rh", 5.96, -8.92, 5.95], ["Rh", 5.94, -5.95, -8.94], ["Rh", 5.93, -5.95, -2.95], ["Rh", 5.97, -5.94, 0.0], ["Rh", 5.93, -5.93, 2.97], ["Rh", 5.92, -2.98, -2.94], ["Rh", 5.95, -2.96, 0.01], ["Rh", 5.93, -2.96, 2.98], ["Rh", 5.95, 0.0, 0.0], ["Rh", 8.9, -14.89, -2.97], ["Rh", 8.91, -11.89, -5.96], ["Rh", 8.91, -11.88, 0.0], ["Rh", 8.91, -8.92, -5.95], ["Rh", 8.91, -8.91, -2.98], ["Rh", 8.92, -8.91, -0.01], ["Rh", 8.93, -8.89, 2.97], ["Rh", 8.91, -8.91, 5.95], ["Rh", 8.9, -5.94, -8.91], ["Rh", 8.93, -5.95, -5.94], ["Rh", 8.91, -5.96, -2.97], ["Rh", 8.92, -5.94, 0.01], ["Rh", 8.91, -5.93, 2.97], ["Rh", 8.93, -2.97, -5.95], ["Rh", 8.91, -2.97, 0.03], ["Rh", 8.9, -2.97, 2.98], ["Rh", 8.91, 0.01, 0.03], ["Rh", 11.86, -14.86, -2.97], ["Rh", 11.87, -11.89, -5.95], ["Rh", 11.89, -11.89, -2.98], ["Rh", 11.89, -11.89, 0.0], ["Rh", 11.9, -11.89, 2.97], ["Rh", 11.87, -8.92, -5.94], ["Rh", 11.88, -8.92, -2.98], ["Rh", 11.88, -8.93, -0.01], ["Rh", 11.87, -8.91, 2.97], ["Rh", 11.88, -8.93, 5.93], ["Rh", 11.87, -5.94, -8.9], ["Rh", 11.88, -5.94, -5.94], ["Rh", 11.89, -5.95, -2.97], ["Rh", 11.88, -5.95, -0.01], ["Rh", 11.87, -5.94, 2.96], ["Rh", 11.86, -5.94, 5.93], ["Rh", 11.88, -2.96, -5.94], ["Rh", 11.9, -2.98, -2.97], ["Rh", 11.88, -2.97, 0.0], ["Rh", 11.87, -2.98, 2.98], ["Rh", 11.88, 0.0, -0.01], ["Rh", 11.86, -0.01, 2.97], ["Rh", 14.84, -11.87, -2.97], ["Rh", 14.85, -11.89, 0.0], ["Rh", 14.85, -11.91, 2.97], ["Rh", 14.85, -8.91, -5.95], ["Rh", 14.85, -8.91, -2.98], ["Rh", 14.86, -8.92, -0.02], ["Rh", 14.86, -8.93, 5.95], ["Rh", 14.85, -5.94, -5.94], ["Rh", 14.85, -5.95, -2.98], ["Rh", 14.85, -5.94, -0.01], ["Rh", 14.83, -5.94, 2.95], ["Rh", 14.86, -2.97, -5.93], ["Rh", 14.85, -2.98, -2.97], ["Rh", 14.85, -2.98, 0.0], ["Rh", 14.83, -2.98, 2.97], ["Rh", 14.85, -0.01, -0.01]]}, "notes_on_the_results": {"doubts": ["In r²SCAN, PBEsol and LDA the cells differ so much that the value is over 15% unsure.", "In r²SCAN, PBEsol and LDA a higher range of η moves the value by over 20%.", "In LDA the cells have so few levels near the Fermi level that the extrapolation is doubtful."]}, "run_times": ["relaxations with the learned potential PET-MAD, and not DFT, 4 runs (212 atoms): 28 to 39 s each on 4 vCPUs (AMD EPYC).", "PBEsol relaxation, in VASP, 4 runs (212 atoms): 643 to 1,172 s each on 32 vCPUs (AMD EPYC, Intel Xeon).", "r²SCAN single point with optical matrix elements, in VASP, 6 runs (212 atoms): 1,139 to 2,401 s each on 32 vCPUs (AMD EPYC, Intel Xeon).", "PBEsol single point with optical matrix elements, in VASP, 6 runs (212 atoms): 793 to 2,195 s each on 32 vCPUs (AMD EPYC, Intel Xeon).", "LDA single point with optical matrix elements, in VASP, 6 runs (212 atoms): 850 to 1,715 s each on 32 vCPUs (AMD EPYC, Intel Xeon)."]}